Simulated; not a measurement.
{"formula": "Y2Pd3AuSn4", "space_group": "P-4m2", "property": "Mössbauer parameters", "of": {"nucleus": "197Au"}, "method": {"name": "r²SCAN", "program": "dft", "known_error": "Those of linear gold(I) were 11 to 38% too small, and those of square-planar gold(III) up to 1.9 mm/s off, most of all where the measured one is near zero."}, "notes": ["Spin–orbit coupling is left out, which can move the gradients at and beside Au and Sn. In our tests it moved some heavy elements' by next to nothing, and Bi's in Bi₂Se₃ by over half."], "structure": {"cell": {"a": 4.441, "c": 11.116}, "sites": [["Y", "2g", 0, 0.5, 0.239], ["Pd", "1a", 0, 0, 0], ["Pd", "2g", 0, 0.5, 0.6333], ["Au", "1b", 0.5, 0.5, 0], ["Sn", "1c", 0.5, 0.5, 0.5], ["Sn", "1d", 0, 0, 0.5], ["Sn", "2g", 0, 0.5, 0.863]], "relaxed_in": "r²SCAN", "starting_structure": "a guess, made by putting other elements into a known structure and scaling its cell"}, "values": {"sites": {"Au": {"isomer_shift_mm_per_s": null, "quadrupole_splitting_mm_per_s": -0.42, "Vzz_1e21_V_per_m2": -3.94, "asymmetry": 0, "Vzz_axis": "along c"}}}, "ground_state": {"method": "r²SCAN", "program": "dft", "energy_above_hull_meV_per_atom": 103, "magnetic_order": "none"}, "notes_on_the_results": {"notes": ["The parameters are for atoms at rest. Velocities are for the γ ray of 77.3 keV. The splitting has the sign of eQVzz, for the ground level's tabulated quadrupole moment Q of +547 mb (Stone, IAEA, INDC(NDS)-0833, 2021).", "At Au the isomer shift comes out as +2.35 mm/s.", "At Au, a coarser mesh of k-points changes the quadrupole splitting by 0.03 mm/s.", "By Löwdin's projections in the DFT code, Au's d orbitals hold 9.63 electrons, and dxy + dx²−y² − (dxz + dyz)/2 − dz² is +0.02, with z along the axis of Vzz. These counts move charge from anions to cations, so they compare only between sites with like neighbours, and to about 0.03 electron. A positive imbalance makes Vzz more positive, but uneven p orbitals, which aren't counted, often outweigh it.", "The isomer shift is against a source in Pt, from the density at the nucleus by a straight line that is fitted to the measured shifts of 12 sites. It misses those by nearly a fifth of their range, so the shift isn't given as a value."]}, "run_times": {"this_property": ["r²SCAN single point with electric field gradients (10 atoms, 1,690 k-points): 2.9 min on 4 vCPUs (Intel Xeon).", "r²SCAN single point with electric field gradients on a coarser k-mesh as a check (10 atoms, 784 k-points): 75 s on 4 vCPUs (Intel Xeon).", "r²SCAN single point (10 atoms, 384 k-points): 43 s on 4 vCPUs (AMD EPYC).", "Together these used 19 vCPU-minutes."]}}